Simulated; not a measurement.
{"formula": "Li4BeO3", "space_group": "Cc", "property": "Bader charges", "method": {"name": "r²SCAN, with Bader's analysis of the density", "program": "our DFT code", "known_error": "In our tests on over 100 crystals, our DFT code's and VASP's mean charges of an element differed by 0.01 e in the median, and by about 0.3 e at most, in perchlorates, where our DFT code's match a calculation with all the electrons."}, "notes": ["A Bader charge is not an oxidation state: in a salt it's usually smaller, and in an alloy it also counts how the atoms share the space.", "Our own script averages the atoms' charges, and gives any maximum of the density on a bond between two like atoms of a non-metal or metalloid to those atoms.", "The remaining notes are on the crystal's structure and ground state.", "Another structure of this formula, one from our own calculations in space group P-1, lies 24 meV per atom below the crystal.", "The gap in r²SCAN is typically 20 to 30% too narrow, by our tests."], "values": {"mean_charges_e": {"Li": 0.88, "Be": 1.73, "O": -1.75}, "mean_basin_volumes_Å3": {"Li": 3.0, "Be": 1.6, "O": 18.3}}, "structure": {"cell": {"a": 9.499, "b": 4.715, "c": 6.647, "beta": 112.78}, "sites": [["Li", "4a", 0, 0.1498, 0], ["Li", "4a", 0.0825, 0.2703, 0.714], ["Li", "4a", 0.2143, 0.1982, 0.4601], ["Li", "4a", 0.4096, 0.1663, 0.8197], ["Be", "4a", 0.2489, 0.3357, 0.119], ["O", "4a", 0.0969, 0.4906, 0.9754], ["O", "4a", 0.2264, 0.0381, 0.2018], ["O", "4a", 0.4035, 0.4831, 0.1707]], "relaxed_in": "r²SCAN", "starting_structure": "a calculated one from the Alexandria database"}, "ground_state": {"method": "r²SCAN", "program": "our DFT code", "energy_above_hull_meV_per_atom": 29, "magnetic_order": "none"}, "run_times": {"this_property": ["Our DFT code, r²SCAN single point with Bader charges (16 atoms, 288 k-points): 11 s on 16 vCPUs (Intel Xeon)."]}}